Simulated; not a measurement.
{"formula": "La2ScAg", "space_group": "Imm2", "property": "optical response and colour of a metal", "method": {"name": "r²SCAN", "program": "dft", "known_error": "In our tests on 21 metals, its reflectance near 633 nm missed the measured one by 4 percentage points in the median, but by 19 to 28 in copper, TiN and AuAl₂, and in an earlier test by 38 in VN."}, "notes": ["The spectrum is that of independent particles, without local fields or spin–orbit coupling. The free electrons' damping isn't calculated, but taken as 0.1 eV. The transitions between bands are smeared by 0.1 eV, and their lifetimes, which would smooth peaks and dips, are left out.", "A reflectance is a flat surface's at normal incidence, and the colour is that of its mirror reflection in daylight. They and ε are means over polarisations. The film is free-standing and has that mean ε, and the sunlight is AM1.5G. The sphere is far smaller than the wavelength, and a value for a range is a mean over photon energy.", "r²SCAN puts the filled d bands of Ag too high, so any transitions from them begin too low, in a true metal by some tenths of an eV. r²SCAN misplaces the f levels of La, so the transitions from or to them are unreliable.", "The lowest plasmon is taken as the first energy at which ε₁ rises through zero with an ε₂ under 2, or under 5 if that zero is sharp. The strongest peak of energy loss can lie far higher. Over 8 eV ε₁ often grazes zero, so the plasmon can be many eV wide, and another zero could have counted. Its energy hasn't been tested against measurement."], "structure": {"cell": {"a": 3.71, "b": 5.483, "c": 11.455}, "sites": [["La", "2a", 0, 0, 0], ["La", "2b", 0, 0.5, 0.2134], ["Sc", "2a", 0, 0, 0.4292], ["Ag", "2b", 0, 0.5, 0.7436]], "relaxed_in": "r²SCAN", "starting_structure": "a calculated one from the Alexandria database"}, "values": {"unscreened_plasma_energy_of_free_electrons_eV": 2.95, "least_unscreened_plasma_energy_over_polarisations_eV": 2.56, "polarisation_of_plasmon_and_onset": "along b", "lowest_plasmon_eV": 10.9, "interband_onset_eV": null, "reflectance_percent": {"450 nm": 62, "550 nm": 61, "633 nm": 63, "650 nm": 63}, "permittivity_at_633_nm": {"ε1": -8.2, "ε2": 19}, "interband_ε2": {"0.5 eV": 108, "0.75 eV": 62, "1 eV": 42, "1.25 eV": 30, "1.5 eV": 22, "2 eV": 19, "3 eV": 8.3, "5 eV": 4.3}, "plasmonic_quality_−ε1/ε2_at_633_nm": 0.43, "colour_CIELAB": {"L*": 83, "a*": 1, "b*": 0, "C*": 1}, "sunlight_absorbed_by_an_opaque_piece_percent": 35, "daylight_through_a_10_nm_film_percent": 25, "width_of_hyperbolic_range_eV": 0.0, "absorption_of_a_small_sphere_in_water_um2_per_um3": {"400 to 700 nm": 20, "700 to 1350 nm": 5.1}, "mean_interband_ε2_from_800_to_2500_nm": 47}, "ground_state": {"method": "r²SCAN", "program": "dft", "energy_above_hull_meV_per_atom": 56, "magnetic_order": "none"}, "notes_on_the_results": {"notes": ["The free electrons' plasma energy is 2.95 eV (2.6 along a, 3.6 along b and 2.6 along c). The plasmon is given for light polarised along b, where the crystal conducts best. With the transitions between bands, the lowest plasmon lies at 10.90 eV, where that polarisation's ε₁ rises through zero and ε₂, with the free electrons' part, is 0.56.", "For light polarised along b, the ε₂ of the transitions between bands is already over 1 at 0.3 eV, the lowest energy that is looked at, so no onset is given. A clear window, in which it stays under 1 just above the plasmon, is looked for only where the plasmon lies under 5 eV.", "At 633 nm, depending on the polarisation, it reflects 65% along a, 61% along b and 63% along c, a contrast of 4 points.", "The absorption of a small sphere of it in water has no strong, clear peak between 0.5 and 5 eV, but rises to 98 μm² per μm³ by 5 eV. The sphere's plasmon needs ε₁ near −3.5 and a small ε₂.", "From 0.3 eV, the lowest energy that is looked at, to 0.59 eV, ε₁ is negative for one polarisation and positive for another. But to count as hyperbolic it has to be larger in size than ε₂ in both, and no such range is 0.05 eV wide. Within that stretch it comes nearest at 0.30 eV, where ε is 35 + 197i along a, −47 + 222i along b and 25 + 144i along c."]}, "run_times": {"this_property": ["r²SCAN single point with independent-particle optics (4 atoms, 480 k-points, 240-point k-mesh for the optics, 90 bands, k·p interpolation between the k-points): 97 s on 4 vCPUs (Intel Xeon)."]}}